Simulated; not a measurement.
{"formula": "BaCu2Si2O7", "space_group": "Pnma", "property": "a calculation that gave no result", "of": {"calculation": "a core-hole calculation", "settings": {"element": "Cu", "functional": "hse06"}}, "method": {"name": "a core-hole calculation in HSE06, for the crystal as relaxed in r²SCAN", "program": "dft"}, "notes": ["The remaining notes are on the crystal's structure and ground state.", "r²SCAN can choose the wrong magnetic order, or give one to a crystal that really has none."], "caution": "The crystal's structure or ground state is in some doubt; see the notes after the results.", "structure": {"cell": {"a": 6.854, "b": 13.147, "c": 6.939}, "sites": [["Ba", "4c", 0.0108, 0.25, 0.0393], ["Cu", "8d", 0.2241, 0.5037, 0.7882], ["Si", "8d", 0.0002, 0.634, 0.4774], ["O", "4c", 0.4044, 0.25, 0.9894], ["O", "8d", 0.0729, 0.1162, 0.7412], ["O", "8d", 0.1695, 0.1332, 0.3596], ["O", "8d", 0.1818, 0.5575, 0.5294]], "relaxed_in": "r²SCAN", "starting_structure": "a measured one from the Crystallography Open Database"}, "ground_state": {"method": "r²SCAN", "program": "dft", "energy_above_hull_meV_per_atom": 6, "magnetic_order": "antiferromagnetic"}, "notes_on_the_results": {"notes": ["The supercell needed more memory than a run is given here.", "The remaining notes are on the crystal's structure and ground state.", "Without a U, the gap in r²SCAN of a compound with moments on an open d shell can be several times too narrow."]}, "run_times": {"this_calculation": ["HSE06 single point (48 atoms, 16 k-points, spin-polarised): 2.6 min on 16 vCPUs (AMD EPYC).", "PBEsol+U DFPT permittivity and Born charges with their ground state (48 atoms, 36 k-points, 144-point k-mesh for the field's response in a reduced basis, spin-polarised): 14 min on 32 vCPUs (AMD EPYC).", "pydefect, image-charge correction: 2 s on 4 vCPUs (AMD EPYC).", "HSE06 ΔSCF core-level binding energy from a ground state and a core-hole run, out of memory (96 atoms, 8 k-points, spin-polarised): 20 s on 32 vCPUs (AMD EPYC).", "Together these used 8.5 vCPU-hours."]}}